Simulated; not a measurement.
{"formula": "AgAuO2", "space_group": "P2_1/c", "property": "point defect", "of": {"defect": "Ni on Ag's site"}, "method": {"name": "HSE06 supercell at one k-point, with the atoms held where r²SCAN left them after a search in PBEsol, and corrected for its size", "program": "VASP 6.6.1, with our DFT code for the band gap and the permittivities, and pydefect 0.10.1 for the correction", "known_error": "Twelve levels of V to Ni in five semiconductors, none an oxide or halide, lay 0.2 eV too near the valence band on average and up to 0.75."}, "notes": ["Charges from +3 to −1 were calculated, in a supercell of 64 atoms whose images lie 10.3 Å apart. There, at one mean-value k-point, away from Γ, VASP relaxed 25 defect structures with PBEsol, and then, with r²SCAN, the best at each charge that the defect held. A relaxation stops, often at its first step in the second functional, once it is predicted to gain under 4 meV more in the first or 8 meV in the second, and that gain is counted. One that runs out of steps may have up to 50 meV left. The size correction (after Kumagai and Oba) uses a static permittivity of 8.6 to 17.8 by axis.", "VASP then ran HSE06 on three of the defect's structures and on the perfect cell, with the atoms held. Those are the states that were stable in r²SCAN or might become so, with any other spin that lay lowest in PBEsol but that neither of the two could hold, and the hybrid hasn't tested any other charge. The valence-band top is the perfect cell's highest level, moved by r²SCAN's step from its k-point to the true top, and the gap of 1.8 eV is HSE06's by our DFT code. These values leave out spin–orbit coupling, which widens the ground state's gap by 0.03 eV.", "The remaining notes are on the crystal's structure and ground state.", "r²SCAN puts Cu's and Ag's filled d levels too high, so such a compound's gap is typically 0.8 to 1.5 eV too narrow, and can close."], "caution": "Some of these results are doubtful; see the notes after them.", "values": {"stable_charges": null, "transition_levels": null}, "structure": {"cell": {"a": 5.663, "b": 3.852, "c": 5.478, "beta": 104.6}, "sites": [["Ag", "2a", 0, 0, 0], ["Au", "2d", 0.5, 0, 0.5], ["O", "4e", 0.3021, 0.2062, 0.7202]], "relaxed_in": "r²SCAN", "starting_structure": "a calculated one from the Materials Project"}, "ground_state": {"method": "r²SCAN", "program": "our DFT code", "energy_above_hull_meV_per_atom": 0, "magnetic_order": "none"}, "notes_on_the_results": {"notes": ["Its levels in HSE06 aren't settled, since not every run finished soundly.", "Counting from the valence-band top, the study from r²SCAN's energies, in the same gap, has (+1/0) at 0.97 eV.", "These further numbers aren't settled. By HSE06's own states, at +1 and 0, (+1/0) lies 0.61 eV below the conduction-band bottom.", "The remaining notes are on the crystal's structure and ground state.", "Only estimates put some other structures of this formula higher, so one may still be lower. They rest partly on a stored DFT result in VASP's r²SCAN, shifted by a fit to the scale of our DFT code's r²SCAN, and partly on a structure that a learned potential relaxed, and DFT didn't."]}, "run_times": {"this_property": ["Our DFT code, r²SCAN single point (8 atoms, 90 k-points): 6 s on 4 vCPUs (AMD EPYC).", "Our DFT code, HSE06 single point with band energies (8 atoms, 147 k-points, bands at 3 k-points): 68 s on 16 vCPUs (AMD EPYC).", "Our DFT code, r²SCAN single point with band energies (8 atoms, 160 k-points, bands at 4 k-points): 8 s on 4 vCPUs (AMD EPYC).", "Our DFT code, r²SCAN DFPT Γ-point phonons, permittivity and Born charges with their ground state (8 atoms, 210 k-points, further k-points of its own for the field's response): 49 s on 16 vCPUs (AMD EPYC).", "pydefect, finite-size charge corrections, 26 runs: 2 to 3 s each on 4 vCPUs (AMD EPYC), summing to 72 s.", "Its runs, timed or not, include those on the perfect crystal, and the semilocal search for the defect's structures."]}}